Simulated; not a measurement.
{"formula": "MgS", "space_group": "F-43m", "property": "electronic permittivity and Born charges", "method": {"name": "HSE06 perturbation theory, with the ions held, on the structure from r²SCAN", "program": "dft", "known_error": "In our tests of HSE06 on 19 crystals without moments, the electronic permittivity was typically 2% from the measured one, and at worst 35% too low."}, "notes": ["The indices and the reflectance, at normal incidence, hold well below the gap and above the vibrations, and the polarisability is by Clausius and Mossotti's relation.", "The structure's stability wasn't tested in HSE06.", "The remaining notes are on the crystal's structure and ground state.", "The gap in r²SCAN is typically 20 to 30% too narrow, by our tests."], "values": {"electronic_permittivity": 3.74, "refractive_index": 1.93, "principal_refractive_indices": [1.935, 1.935, 1.935], "birefringence": 0.0, "reflectance_below_the_gap": 0.101, "electronic_polarisability_Å3_per_formula_unit": 5.18, "electronic_permittivity_tensor": [[3.74, 0, 0], [0, 3.74, 0], [0, 0, 3.74]], "born_charges_e": [{"site": "Mg", "mean": 1.9}, {"site": "S", "mean": -1.9}]}, "measured": ["Measured on MgS (rock salt, Fm-3m): electronic permittivity 5.1.", "Measured on MgS (rock-salt, Fm-3m): electronic permittivity 5.11.", "Measured on MgS (Fm-3m): refractive index 2.271 (at 589 nm, 298 K).", "Measured on MgS (B1, Fm-3m): refractive index 2.271 (at 589 nm).", "Measured on MgS (Fm-3m): refractive index 2.268 (at 589 nm, 298 K)."], "structure": {"cell": {"a": 5.663}, "sites": [["Mg", "4a", 0, 0, 0], ["S", "4c", 0.25, 0.25, 0.25]], "relaxed_in": "r²SCAN", "starting_structure": "a calculated one from the Open Quantum Materials Database"}, "ground_state": {"method": "r²SCAN", "program": "dft", "energy_above_hull_meV_per_atom": 31, "magnetic_order": "none"}, "notes_on_the_results": {"notes": ["The remaining notes are on the crystal's structure and ground state.", "The crystal lies 31 meV per atom above another structure of this formula, a measured one (COD 9008672) in space group Fm-3m."]}, "run_times": {"this_property": ["HSE06 single point (2 atoms, 4×4×4 k-mesh): 2 s on 16 vCPUs (Intel Xeon).", "HSE06 DFPT permittivity and Born charges with their ground state (2 atoms, 4×4×4 k-mesh, 4×4×4 k-mesh for the field's response in a reduced basis, 3×3×3 k-mesh for the exact exchange in that response): 25 s on 16 vCPUs (AMD EPYC).", "Together these used 7.2 vCPU-minutes."]}}